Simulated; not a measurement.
{"formula": "LaNiPdSb2", "space_group": "P4/nmm", "property": "Mössbauer parameters", "of": {"nucleus": "121Sb"}, "method": {"name": "r²SCAN", "program": "dft", "known_error": "In our tests its isomer shifts missed 16 measured ones by 0.5 mm/s on average, and its quadrupole couplings missed 83 measured ones of various elements, three of them Sb's, by 10% in the median."}, "notes": ["The parameters are for atoms at rest. Velocities are for the γ ray of 37.13 keV. The coupling is eQVzz, for the ground level's tabulated quadrupole moment Q of −543 mb (Stone, IAEA, INDC(NDS)-0833, 2021). A site's number counts its element's sites in the structure's order.", "The isomer shift is against InSb, from the density at the nucleus by a straight line that is fitted to the measured shifts of 16 sites. In our tests that line put InSb itself at +0.47 mm/s, and not at zero. How well it ranks similar crystals hasn't been tested.", "Spin–orbit coupling is left out, which can move the gradients at and beside Sb. In our tests it moved some heavy elements' by next to nothing, and Bi's in Bi₂Se₃ by over half."], "caution": "Some of these results are doubtful; see the notes after them.", "values": {"sites": {"Sb1": {"isomer_shift_mm_per_s": 0.29, "quadrupole_coupling_mm_per_s": 7.76, "Vzz_1e21_V_per_m2": -17.7, "asymmetry": 0, "Vzz_axis": "along c"}, "Sb2": {"isomer_shift_mm_per_s": 1.82, "quadrupole_coupling_mm_per_s": -0.42, "Vzz_1e21_V_per_m2": 0.97, "asymmetry": 0, "Vzz_axis": "along c (towards a neighbouring Ni)"}}, "mean_isomer_shift_mm_per_s": 1.05}, "structure": {"origin_choice": 2, "cell": {"a": 4.61, "c": 10.082}, "sites": [["La", "2c", 0.25, 0.25, 0.2486], ["Ni", "2c", 0.25, 0.25, 0.6113], ["Pd", "2a", 0.75, 0.25, 0], ["Sb", "2b", 0.75, 0.25, 0.5], ["Sb", "2c", 0.25, 0.25, 0.8598]], "relaxed_in": "r²SCAN", "starting_structure": "a calculated one from the Open Quantum Materials Database"}, "ground_state": {"method": "r²SCAN", "program": "dft", "energy_above_hull_meV_per_atom": 0, "magnetic_order": "none"}, "notes_on_the_results": {"notes": ["At Sb2, a coarser mesh of k-points changes the quadrupole coupling by 0.05 mm/s.", "By Löwdin's projections, Sb1's valence shell holds 1.63 s and 3.53 p electrons, of which the p orbital along the axis of Vzz holds 1.31 electrons, and the two across it 1.11 each on average; Sb2's valence shell holds 1.54 s and 3.66 p electrons, of which the p orbital along the axis of Vzz holds 1.21 electrons, and the two across it 1.22 each on average. These counts move charge from anions to cations, so they compare only between sites with like neighbours, and to about 0.03 electron. In our tests an imbalance of under 0.2 electron followed the gradient poorly. In a few test crystals an s electron was worth about −19 mm/s of shift, and a p electron +1."]}, "run_times": {"this_property": ["r²SCAN single point with electric field gradients, 2 runs (10 atoms): 13 s (968 k-points) and 24 s (1,800 k-points) on 16 vCPUs (AMD EPYC).", "r²SCAN single point (10 atoms, 432 k-points): 38 s on 4 vCPUs (AMD EPYC).", "Together these used 12 vCPU-minutes."]}}